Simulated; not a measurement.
{"formula": "SrAuZn", "space_group": "C2/m", "property": "electric field gradients and quadrupole couplings", "method": {"name": "r²SCAN", "program": "dft", "known_error": "These runs use's own PAW data, which differ from the ground state's."}, "notes": ["The gradients are for atoms at rest. Vzz is the tensor's principal value of largest size. A coupling is the size of eQVzz/h, for the isotope's tabulated quadrupole moment Q (Stone, IAEA, INDC(NDS)-0833, 2021).", "Spin–orbit coupling is left out, which can move the gradients at and beside Au. In our tests it moved some heavy elements' by next to nothing, and Bi's in Bi₂Se₃ by over half."], "caution": "Some of these results are doubtful; see the notes after them.", "values": {"sites": {"Sr": {"Vzz_1e21_V_per_m2": -0.79, "asymmetry": 0.05, "isotope": "87Sr", "quadrupole_coupling_size_MHz": 5.82, "highest_NQR_line_MHz": 0.97}, "Au": {"Vzz_1e21_V_per_m2": 11.4, "asymmetry": 0.46, "Vzz_axis": "at 77° to its shortest bond (to Zn)", "isotope": "197Au", "quadrupole_coupling_size_MHz": 151, "highest_NQR_line_MHz": 77.9}, "Zn": {"Vzz_1e21_V_per_m2": 3.33, "asymmetry": 0.17, "isotope": "67Zn", "quadrupole_coupling_size_MHz": 9.82, "highest_NQR_line_MHz": 2.93}}}, "structure": {"cell": {"a": 11.02, "b": 4.572, "c": 7.671, "beta": 132.07}, "sites": [["Sr", "4i", 0.0473, 0, 0.3034], ["Au", "4i", 0.3227, 0, 0.2672], ["Zn", "4i", 0.3361, 0, 0.8995]], "relaxed_in": "r²SCAN", "starting_structure": "a calculated one from the Alexandria database"}, "ground_state": {"method": "r²SCAN", "program": "dft", "energy_above_hull_meV_per_atom": 33, "magnetic_order": "none"}, "notes_on_the_results": {"notes": ["By Löwdin's projections in the DFT code, Au's d orbitals hold 9.73 electrons, and dxy + dx²−y² − (dxz + dyz)/2 − dz² is 0.00, with z along the axis of Vzz. These counts move charge from anions to cations, so they compare only between sites with like neighbours, and to about 0.03 electron. A positive imbalance makes Vzz more positive, but uneven p orbitals, which aren't counted, often outweigh it.", "The gradient at Au is less sure than the known error says. Those of linear gold(I) were 11 to 38% too small, and those of square-planar gold(III) up to 1.9 mm/s off, most of all where the measured one is near zero.", "At Sr and Zn, a coarser mesh of k-points may change the gradient by up to a quarter, or by 0.04 × 10²¹ V/m² where it is small.", "The remaining notes are on the crystal's structure and ground state.", "The crystal lies 33 meV per atom above another structure of this formula, one from Alexandria in space group P-6m2."]}, "run_times": {"this_property": ["r²SCAN single point with electric field gradients (6 atoms, 2,916 k-points): 81 s on 16 vCPUs (Intel Xeon).", "r²SCAN single point with electric field gradients on a coarser k-mesh as a check (6 atoms, 1,372 k-points): 63 s on 4 vCPUs (Intel Xeon).", "r²SCAN single point (6 atoms, 672 k-points): 34 s on 4 vCPUs (Intel Xeon).", "Together these used 28 vCPU-minutes."]}}